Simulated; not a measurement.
{"formula": "CuMg7O8", "space_group": "P4/mmm", "property": "magnetic ordering temperature, exchange couplings and magnons", "method": {"name": "r²SCAN linear response, with a classical Monte Carlo", "program": "The DFT code and UppASD 6.0.2"}, "notes": ["These values belong to the calculated collinear order, which may well not be the real one, and another order would have others.", "The spins are turned slightly, with all the electrons free to relax, and the energy is mapped on E = −Σ J e·e over pairs of unit vectors, so a positive J favours parallel spins.", "The Curie–Weiss temperature is much rougher than an ordering temperature, and can have the wrong sign where couplings compete.", "A coupling's neighbours are the number of such pairs that an atom of its first site has, on average.", "An element's sites are numbered as they come in the structure.", "The remaining notes are on the crystal's structure and ground state.", "Without a U, r²SCAN can turn an insulating oxide or halide with moments into a metal.", "r²SCAN can give a metal moments that are too large, or that the real one lacks, and can choose the wrong order."], "caution": "Some of these results are doubtful; see the notes after them.", "values": {"curie_temperature_K": 81, "mean_field_temperature_K": 358, "curie_weiss_temperature_K": 358, "model_keeps_the_order": true, "magnon_bandwidth_meV": 571, "mean_spins_with_what_they_induce_μB": {"Cu": 1.0}, "chief_couplings": [{"pair": "Cu–Cu", "distance_Å": 4.21, "neighbours": 4, "J_meV": 35.7}, {"pair": "Cu–Cu", "distance_Å": 5.96, "neighbours": 4, "J_meV": -7.4}, {"pair": "Cu–Cu", "distance_Å": 8.42, "neighbours": 4, "J_meV": -6.8}, {"pair": "Cu–Cu", "distance_Å": 11.88, "neighbours": 8, "J_meV": 0.01}]}, "structure": {"cell": {"a": 4.211, "c": 8.381}, "sites": [["Cu", "1a", 0, 0, 0], ["Mg", "1b", 0, 0, 0.5], ["Mg", "1c", 0.5, 0.5, 0], ["Mg", "1d", 0.5, 0.5, 0.5], ["Mg", "4i", 0, 0.5, 0.248], ["O", "2e", 0, 0.5, 0.5], ["O", "2f", 0, 0.5, 0], ["O", "2g", 0, 0, 0.2507], ["O", "2h", 0.5, 0.5, 0.2492]], "relaxed_in": "r²SCAN", "starting_structure": "a calculated one, made by putting other elements into a structure from the Materials Project or the Crystallography Open Database and relaxing it with the learned potential PET-OMat"}, "ground_state": {"method": "r²SCAN", "program": "dft", "energy_above_hull_meV_per_atom": 23, "magnetic_order": "ferromagnetic", "kind_of_order_is_decided_in_this_method": false}, "notes_on_the_results": {"notes": ["An oxide or a halide without a gap is often a false metal, whose couplings can be far from the real crystal's.", "In this calculation it is a metal. The moment on O2 (0.10 μB) counts as induced, and not as a spin. Induced moments are by Hirshfeld's partitioning.", "All of one atom's couplings add up to: Cu +92.5 meV. The model fades them out between 12 and 24 Å, and each sum is of the faded ones, though the chief couplings are given whole.", "In the model this order is stable against every small turn, so no spiral, canting or other order lies lower.", "In one direction its order has next to no stiffness, since its layers or chains are hardly coupled or since couplings cancel, and a lone layer or chain of such spins never quite orders. So the Monte Carlo's figure is only an estimate: the temperature at which the order spreads across the finite sample that was simulated, or across one of its layers. Whether and where the real crystal orders would depend on its anisotropy and on quantum fluctuations, which are left out. Couplings that oppose this order cancel 41% of those that favour it. The Monte Carlo's figure is sensitive to errors in that share.", "The magnons are from linear spin-wave theory without anisotropy, and the stiffness D of ħω = Dq² is 89 meV Å², the geometric mean of three principal values that run from 12 to 240. That is an exchange stiffness A of 0.24 pJ/m. But the long waves depend too much on distant couplings for that to be given as a value. The higher magnons would be broadened by the electrons' spin flips. The model holds these small moments at a fixed size, so its magnons may be far off.", "The response is on a k-mesh of 576 points, with a smearing of 0.1 eV.", "Moments this small change their size as they turn, which the model leaves out, so the temperatures may be wrong by a factor of two or more.", "A metal's distant couplings converge slowly. In our test on 142 metals of up to 16 atoms, by the force theorem, a k-mesh 1.5 times as fine, with the couplings faded out by 36 Å, changed the mean-field temperature by a median 1%. It changed those stiffnesses and magnon speeds that we would give as values by a median 3%, and one in ten by over 14%, and it reversed the order's stability against small turns in 9 of the metals.", "The remaining notes are on the crystal's structure and ground state.", "The magnetic order is undecided, since the lowest states are too close to rank with confidence.", "The Cu ions lie on a symmetry axis and, by a rough count from the net moment, may have their d level partly filled, and no run started from a Jahn–Teller distortion that alternates from ion to ion. So r²SCAN could have missed a gap that needs such a distortion, or an order of the orbitals or charges.", "The ground state's Fermi level lies about 1.2 eV below a gap of about 1.9 eV, with 1 hole between them for every 16 atoms."]}, "run_times": {"this_property": ["r²SCAN single point (16 atoms, 100 k-points, spin-polarised, light settings): 27 s on 4 vCPUs (Intel Xeon).", "r²SCAN single point with exchange couplings (16 atoms, 576 k-points, spin-polarised): 4.6 min on 8 vCPUs (Intel Xeon).", "UppASD, classical Heisenberg Monte Carlo temperature scan with the model's ground state and spin waves (1 spin and 188 couplings per cell, supercells of some thousands of spins): 5.3 min on 2 vCPUs (AMD EPYC).", "UppASD, classical Heisenberg Monte Carlo temperature scan with the model's ground state and spin waves, repeated with runs 16 times as long (1 spin and 188 couplings per cell, supercells of some thousands of spins): 6.0 min on 16 vCPUs (AMD EPYC).", "Together these used 2.4 vCPU-hours."]}}